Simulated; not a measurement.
{"formula": "Ba2YRhO6", "space_group": "Fm-3m", "property": "magnetic moments under pressure", "method": {"name": "r²SCAN, from cells of slightly less and more volume with the shape and atoms relaxed, at 0 K", "program": "dft", "known_error": "In our tests of r²SCAN on three strongly magnetic metals, the net moment's fall with pressure was within 12% of the measured one in two of them, but three times too small in YFe₂, and in 29 crystals whose d ln m/d ln V was 1 or more, another meta-GGA found no magnetic order in half, and typically differed by a factor of two in the rest."}, "notes": ["The remaining notes are on the crystal's structure and ground state.", "Without a U, r²SCAN can turn an insulating oxide or halide with moments into a metal.", "r²SCAN can give a metal moments that are too large, or that the real one lacks, and can choose the wrong order."], "caution": "The crystal's structure or ground state is in some doubt; see the notes after the results.", "structure": {"cell": {"a": 8.334}, "sites": [["Ba", "8c", 0.25, 0.25, 0.25], ["Y", "4a", 0, 0, 0], ["Rh", "4b", 0.5, 0.5, 0.5], ["O", "24e", 0.2652, 0, 0]], "relaxed_in": "r²SCAN", "starting_structure": "a calculated one from the Alexandria database"}, "values": {"log_moment_slope_with_log_volume": 0.08, "hydrostatic_bulk_modulus_GPa": 147}, "ground_state": {"method": "r²SCAN", "program": "dft", "energy_above_hull_meV_per_atom": 0, "magnetic_order": "ferromagnetic"}, "notes_on_the_results": {"notes": ["With 2% less and more volume (steps of 0.02 in ln V), and the shape and atoms relaxed, in the same magnetic order, the pressure changes by +3.07 and −2.80 GPa, which is a bulk modulus of 147 GPa.", "The integral of the spin density's size, which is 0.21 μB per atom, changes by −0.17% when squeezed and by +0.17% when stretched, so d ln m/d ln V is 0.08. The net moment doesn't change.", "The remaining notes are on the crystal's structure and ground state.", "The Rh ions lie on a symmetry axis and, by a rough count from the net moment, may have their d level partly filled. Uniform strains that split it led to no clearly lower state, but no run started from a Jahn–Teller distortion that alternates from ion to ion. So r²SCAN could have missed a gap that needs such a distortion, or an order of the orbitals or charges.", "The ground state leaves out spin–orbit coupling, which is strong on Rh, and can change or remove the moments, and with them the order and any gap."]}, "run_times": {"this_property": ["r²SCAN relaxation in a fixed cell, 3 runs (10 atoms, 9×9×9 k-mesh, spin-polarised): from 8 s (1 step) to 12 s (3 steps) on 16 vCPUs (AMD EPYC), summing to 31 s."]}}